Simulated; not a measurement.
{"formula": "RuRh5", "space_group": "Cmmm", "property": "Bader charges", "method": {"name": "r²SCAN, with Bader's analysis of the density", "program": "our DFT code", "known_error": "In our tests on over 100 crystals, our DFT code's and VASP's mean charges of an element differed by 0.01 e in the median, and by about 0.3 e at most, in perchlorates, where our DFT code's match a calculation with all the electrons."}, "notes": ["A Bader charge is not an oxidation state: in a salt it's usually smaller, and in an alloy it also counts how the atoms share the space.", "Our own script averages the atoms' charges, and gives any maximum of the density on a bond between two like atoms of a non-metal or metalloid to those atoms.", "Electrons between the atoms, as in an electride, count as an atom's unless the density has a maximum there."], "values": {"mean_charges_e": {"Ru": 0.24, "Rh": -0.05}, "mean_basin_volumes_Å3": {"Ru": 13.3, "Rh": 13.7}}, "structure": {"cell": {"a": 3.793, "b": 11.396, "c": 3.797}, "sites": [["Ru", "2a", 0, 0, 0], ["Rh", "2c", 0.5, 0, 0.5], ["Rh", "4i", 0, 0.3371, 0], ["Rh", "4j", 0, 0.1661, 0.5]], "relaxed_in": "r²SCAN", "starting_structure": "a calculated one from the Alexandria database"}, "ground_state": {"method": "r²SCAN", "program": "our DFT code", "energy_above_hull_meV_per_atom": 13, "magnetic_order": "none"}, "run_times": {"this_property": ["Our DFT code, r²SCAN single point with Bader charges (6 atoms, 972 k-points): 22 s on 4 vCPUs (AMD EPYC)."]}}